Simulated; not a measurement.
{"formula": "AgI3O8", "space_group": "Pnc2", "property": "effective masses", "method": {"name": "r²SCAN without spin–orbit coupling or phonons, as the bare bands' conductivity masses, averaged over each edge's carriers at 300 K", "program": "The DFT code and BoltzTraP2 26.3.1", "known_error": "We have no test on bands as narrow as its holes', whose masses depend strongly on the functional, and whose real carriers often hop as small polarons, while in our tests the electrons' masses of 12 semiconductors were 8% off HSE06's."}, "notes": ["A carrier's mass is the harmonic mean over directions.", "The distance to the next band is the least at one k-point, among the states within 0.1 eV of the edge.", "A density-of-states mass gives the effective density of states at 300 K, and can lie under the conductivity mass where a band isn't parabolic.", "Spin–orbit coupling on its heavy atoms can change the masses markedly.", "Coordinates of k are in the reciprocal axes of the conventional cell.", "The remaining notes are on the crystal's structure and ground state.", "r²SCAN puts Cu's and Ag's filled d levels too high, so such a compound's gap is typically 0.8 to 1.5 eV too narrow, and can close.", "With spin–orbit coupling a gap in r²SCAN is usually too narrow, so it needn't be nearer the real one than the gap without."], "caution": "The crystal's structure or ground state is in some doubt; see the notes after the results.", "values": {"electron_mass_mₑ": 1.3, "electron_masses_by_direction_mₑ": {"along c": 0.99, "along a": 1.3, "along b": 1.9}, "electron_density_of_states_mass_mₑ": 1.7, "effective_density_of_conduction_states_at_300_K_per_cm3": 5.8e+19, "conduction_bottom_at": "Γ", "distance_to_the_next_conduction_band_eV": 0.0, "hole_mass_mₑ": 15, "hole_masses_by_direction_mₑ": {"along a": 7.8, "along c": 26, "along b": 28}, "hole_density_of_states_mass_mₑ": 13, "effective_density_of_valence_states_at_300_K_per_cm3": 1.2e+21, "valence_top_at": "zone-boundary point k = (0.5, 0, 0)", "distance_to_the_next_valence_band_eV": 0.0}, "structure": {"cell": {"a": 8.19, "b": 8.168, "c": 11.74}, "sites": [["Ag", "2a", 0, 0, 0], ["Ag", "2b", 0.5, 0, 0.028], ["I", "2a", 0, 0, 0.5731], ["I", "2b", 0.5, 0, 0.4507], ["I", "4c", 0.2542, 0.2192, 0.8221], ["I", "4c", 0.2717, 0.7445, 0.705], ["O", "4c", 0.0526, 0.1655, 0.67], ["O", "4c", 0.079, 0.2454, 0.4124], ["O", "4c", 0.2348, 0.5689, 0.6152], ["O", "4c", 0.2336, 0.5903, 0.0877], ["O", "4c", 0.2755, 0.0031, 0.8461], ["O", "4c", 0.3331, 0.5445, 0.8531], ["O", "4c", 0.4188, 0.2387, 0.4379], ["O", "4c", 0.4876, 0.7382, 0.1822]], "relaxed_in": "r²SCAN", "starting_structure": "a measured one from the Crystallography Open Database"}, "ground_state": {"method": "r²SCAN", "program": "dft", "energy_above_hull_meV_per_atom": 0, "magnetic_order": "none"}, "notes_on_the_results": {"notes": ["The remaining notes are on the crystal's structure and ground state.", "The ground state's band edges weren't searched for again with spin–orbit coupling, so its gap with that may be too wide."]}, "run_times": {"this_property": ["r²SCAN single point with band energies, 7 runs (48 atoms, 18 k-points): from 18 s (bands at 20 k-points) to 9.2 min (bands at 320 k-points) on 16 vCPUs, summing to 22 min.", "BoltzTraP2, band interpolation and Boltzmann transport (48 atoms, 16 bands, 369 irreducible k-points): 7 s on 4 vCPUs (AMD EPYC).", "Together these used 5.9 vCPU-hours."]}}